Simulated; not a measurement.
{"formula": "Zn5Te4S", "space_group": "Imm2", "property": "point defect", "of": {"defect": "Al on Zn's site", "site": ["Zn", "4d", 0, 0.4113, 0.0535]}, "method": {"name": "r²SCAN+rVV10 supercell at one k-point, searched from several starting structures in PBEsol, corrected for its size, and set against HSE06's band edges", "program": "VASP 6.6.1, with our DFT code for the band edges and the permittivity, and pydefect 0.10.1 for the correction"}, "notes": ["Charges from +1 to −1 were calculated, in a supercell of 50 atoms whose images lie 10.3 Å apart. There, at one mean-value k-point, away from Γ, VASP relaxed 14 defect structures with PBEsol, and then, with r²SCAN+rVV10, the best at each charge that the defect held. A relaxation stops, often at its first step in the second functional, once it is predicted to gain under 4 meV more in the first or 8 meV in the second, and that gain is counted. One that runs out of steps may have up to 50 meV left. The size correction (after Kumagai and Oba) uses a static permittivity of 10.1 to 10.5 by axis. Of three sites it is on the one that is lowest at a charge of +1, by 0.02 and 0.08 eV in PBEsol. Its other charges were started only there, and on another site its levels may differ.", "Only the nearest neighbours are listed, so longer bonds may be left out.", "The remaining notes are on the crystal's structure and ground state.", "The gap in r²SCAN+rVV10 is typically 20 to 30% too narrow, by our tests.", "With spin–orbit coupling a gap in r²SCAN+rVV10 is usually too narrow, so it needn't be nearer the real one than the gap without."], "structure": {"cell": {"a": 4.204, "b": 21.059, "c": 5.909}, "sites": [["Zn", "2a", 0, 0, 0], ["Zn", "4d", 0, 0.2007, 0.0522], ["Zn", "4d", 0, 0.4113, 0.0535], ["Te", "4d", 0, 0.0953, 0.2894], ["Te", "4d", 0, 0.3048, 0.2916], ["S", "2b", 0, 0.5, 0.2928]], "relaxed_in": "r²SCAN+rVV10", "starting_structure": "a calculated one, made by putting other elements into a structure from the Materials Project or the Crystallography Open Database and relaxing it with the learned potential PET-OMat"}, "values": {"host_band_gap_eV": 1.97, "stable_charges": [1, -1], "transition_levels": [{"charges": "+1/-1", "above_valence_band_eV": 1.66, "below_conduction_band_eV": 0.31}], "formation_energy_with_fermi_level_at_valence_band_top_eV": {"+1": -0.38, "-1": 2.94}, "formation_energy_with_fermi_level_in_mid_gap_eV": 0.61, "growth_for_these_energies": {"favours_the_defect": "most", "chemical_potentials_from_elements_at_0_K_eV": {"Al": -0.37, "Zn": 0.0}, "in_equilibrium_with": ["the phases into which the crystal would decompose, in its place", "elemental Zn", "solid ZnS from the Materials Project", "solid ZnAl₂S₄ from the Materials Project"]}}, "ground_state": {"method": "r²SCAN+rVV10", "program": "our DFT code", "energy_above_hull_meV_per_atom": 30, "magnetic_order": "none"}, "notes_on_the_results": {"notes": ["Aligned by the mean electrostatic potential, HSE06's valence-band top lies 0.25 eV below r²SCAN+rVV10's, and its conduction-band bottom 0.25 eV above r²SCAN+rVV10's, whose gap is 1.46 eV with the supercell's settings. These values leave out spin–orbit coupling, which narrows the ground state's gap by 0.16 eV. Unless it is said below, a deep level stays put while those edges move, so its depth changes by that edge's shift.", "The level (+1/−1) takes more than one electron at once (negative U), and there the charge 0 lies 0.29 eV higher by a hydrogen-like estimate.", "At a charge of +1, it has 1 S at 2.28 Å and 3 Te at 2.62 Å, where Zn had 1 S at 2.34 Å and 3 Te at 2.62 to 2.65 Å. At a charge of −1, it has 1 S at 2.26 Å, 1 Zn at 2.44 Å and 2 Te at 2.74 Å, where Zn had 1 S at 2.34 Å and 3 Te at 2.62 to 2.65 Å (of which 1 Te is now 3.42 Å away), and lies 1.1 Å off the site, and one Zn atom has moved 0.8 Å off its site.", "These energies put the crystal 30 meV per atom above its competing phases of other formulas, which is within the functional's error, so it is taken as level with them, which narrows the chemical potentials' range or fixes them.", "With the Fermi level less than 0.38 eV above the valence-band top its energy is below zero, so it would form until it had pushed the Fermi level back."], "on_the_method": {"known_error": "Twenty donors' levels were 0.15 eV from measured ones on average, but the seven deeper than 0.1 eV were 0.4 off and the worst 1.4; formation energies were 0.5 eV off for Schottky and Frenkel pairs, nearly all in halides, and a like calculation of neutral oxygen vacancies was 0.8 eV off."}}, "run_times": {"this_property": ["Our DFT code, r²SCAN single point, 2 runs (10 atoms): 11 s (40 k-points) and 23 s (200 k-points) on 4 vCPUs (AMD EPYC).", "Our DFT code, r²SCAN single point with band energies, 3 runs (10 atoms): from 10 s (40 k-points, bands at 8 k-points) to 23 s (40 k-points, bands at 60 k-points) on 4 vCPUs, summing to 46 s.", "Our DFT code, HSE06 single point with band energies (10 atoms, 48 k-points, bands at 1 k-point): 91 s on 16 vCPUs (AMD EPYC).", "Our DFT code, r²SCAN DFPT Γ-point phonons, permittivity and Born charges with their ground state (10 atoms, 64 k-points, 432-point k-mesh for the density and further k-points of its own for the field's response): 7.2 min on 4 vCPUs (Intel Xeon Platinum 8488C).", "pydefect, finite-size charge corrections, 14 runs: 1 to 3 s each on 4 vCPUs, summing to 31 s.", "Its runs, timed or not, include those on the perfect crystal, and any on an element, but not those behind its hull of competing phases."]}}